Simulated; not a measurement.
{"formula": "BiCoIrO6", "space_group": "P4_2nm", "property": "phonon spectrum", "method": {"name": "harmonic phonons by finite displacements in r²SCAN+U", "program": "The DFT code for the forces and phonopy 4.13 for the interpolation, with our own scripts for the force constants and sums", "known_error": "In our tests of r²SCAN on magnetic insulators, mostly with a U, the highest optical frequency at Γ, without any longitudinal shift, was typically 1% from the measured one and at worst 35% (17 crystals), and the entropy, which lacks the spins' part, up to 22% too low (4)."}, "notes": ["The force constants are from frozen waves at 6 distinct wavevectors, on a superlattice that is at least 9 Å across.", "On a superlattice under 10 Å across the displacements may be off by 5% or more, since it has few of the long waves on which they rest.", "The sums over the modes are given whether or not the crystal survives to each temperature, and leave out anharmonicity, thermal expansion and the spins' part.", "An instability between the calculated wavevectors could be missed, as could a weak one to a uniform strain.", "The Debye temperature is that of a Debye spectrum with the same mean frequency, and can lie far from the usual one, which rests on the sound waves.", "The dispersion's lines are in the reciprocal axes of the conventional cell, and run from Γ up to the wave that doubles the primitive cell. A point with * is interpolated, which is least sure for the lowest branches, and can make a real mode imaginary. On a superlattice under 10 Å across, a low mode with * can be off by half or more, as one was in our test of HfVGe. Without the LO–TO splitting, its longitudinal modes may be too low at ζ = 0, and any interpolated point is less sure.", "The vibrations are calculated without spin–orbit coupling, which can shift them with such heavy atoms.", "The remaining notes are on the crystal's structure and ground state.", "The magnetic orders were compared without spin–orbit coupling, which is strong on Ir, and can change which is lowest.", "r²SCAN+U can choose the wrong magnetic order, or give one to a crystal that really has none."], "caution": "Some of these results are doubtful; see the notes after them.", "structure": {"cell": {"a": 4.684, "c": 9.66}, "sites": [["Bi", "2a", 0, 0, 0], ["Co", "2a", 0, 0, 0.3309], ["Ir", "2a", 0, 0, 0.6679], ["O", "4c", 0.1796, 0.1796, 0.5051], ["O", "4c", 0.1938, 0.1938, 0.8187], ["O", "4c", 0.2091, 0.2091, 0.1714]], "relaxed_in": "r²SCAN+U (U = 2.3 eV on Co)", "starting_structure": "a calculated one from the Alexandria database"}, "values": {"has_imaginary_modes": false, "highest_frequency_cm-1": 706, "optical_frequencies_at_gamma_cm-1": [71, 71, 86, 112, 112, 130, 149, 149, 155, 189, 199, 199, 208, 220, 220, 248, 248, 251, 254, 267, 267, 274, 299, 299, 301, 332, 348, 424, 424, 444, 444, 452, 455, 479, 487, 489, 489, 501, 524, 524, 547, 561, 561, 596, 599, 617, 617, 637, 658, 698, 700], "frequencies_at_zone_boundary_cm-1": {"Z": [45, 45, 52, 52, 105, 105, 109, 109, 120, 120, 154, 154, 181, 181, 196, 196, 223, 223, 245, 245, 269, 269, 272, 272, 278, 278, 301, 301, 342, 342, 420, 420, 457, 457, 457, 457, 477, 477, 485, 485, 523, 523, 534, 534, 563, 563, 598, 598, 617, 617, 656, 656, 701, 701], "M": [60, 60, 81, 81, 102, 102, 123, 123, 148, 148, 194, 194, 196, 196, 206, 206, 206, 206, 247, 247, 247, 247, 263, 263, 280, 280, 288, 288, 332, 332, 428, 428, 446, 446, 454, 454, 462, 462, 494, 494, 506, 506, 519, 519, 563, 563, 621, 621, 633, 633, 650, 650, 698, 698], "A": [62, 62, 82, 82, 114, 114, 119, 133, 159, 159, 178, 180, 193, 195, 196, 196, 208, 208, 234, 234, 243, 251, 271, 273, 280, 281, 292, 292, 338, 338, 424, 424, 439, 450, 459, 461, 463, 463, 485, 485, 500, 515, 516, 516, 565, 565, 619, 621, 621, 644, 645, 655, 694, 698], "X": [85, 85, 102, 102, 122, 122, 131, 131, 143, 143, 154, 154, 174, 174, 184, 184, 227, 227, 237, 237, 258, 258, 266, 266, 274, 274, 308, 308, 335, 335, 418, 418, 454, 454, 455, 455, 458, 458, 498, 498, 510, 510, 564, 564, 587, 587, 599, 599, 638, 638, 645, 645, 687, 687], "R": [86, 86, 105, 105, 123, 123, 136, 136, 144, 144, 158, 158, 168, 168, 186, 186, 214, 214, 240, 240, 256, 256, 263, 263, 278, 278, 314, 314, 330, 330, 416, 416, 452, 452, 454, 454, 477, 477, 484, 484, 512, 512, 561, 561, 585, 585, 602, 602, 638, 638, 646, 646, 687, 687]}, "dispersion_cm-1": {"(ζ, 0, 0)": {"ζ = 0": [0, 0, 0, 71, 71, 86, 112, 112, 130, 149, 149, 155, 189, 199, 199, 208, 220, 220, 248, 248, 251, 254, 267, 267, 274, 299, 299, 301, 332, 348, 424, 424, 444, 444, 452, 455, 479, 487, 489, 489, 501, 524, 524, 547, 561, 561, 596, 599, 617, 617, 637, 658, 698, 700], "ζ = 1/4*": [50, 66, 78, 88, 92, 112, 113, 126, 129, 143, 151, 160, 179, 190, 197, 198, 220, 232, 242, 242, 251, 255, 268, 268, 275, 289, 298, 306, 327, 347, 421, 423, 444, 446, 454, 455, 468, 470, 492, 497, 501, 531, 551, 555, 569, 569, 595, 597, 626, 632, 635, 651, 694, 700], "ζ = 1/2": [85, 85, 102, 102, 122, 122, 131, 131, 143, 143, 154, 154, 174, 174, 184, 184, 227, 227, 237, 237, 258, 258, 266, 266, 274, 274, 308, 308, 335, 335, 418, 418, 454, 454, 455, 455, 458, 458, 498, 498, 510, 510, 564, 564, 587, 587, 599, 599, 638, 638, 645, 645, 687, 687]}, "(ζ, ζ, 0)": {"ζ = 0": [0, 0, 0, 71, 71, 86, 112, 112, 130, 149, 149, 155, 189, 199, 199, 208, 220, 220, 248, 248, 251, 254, 267, 267, 274, 299, 299, 301, 332, 348, 424, 424, 444, 444, 452, 455, 479, 487, 489, 489, 501, 524, 524, 547, 561, 561, 596, 599, 617, 617, 637, 658, 698, 700], "ζ = 1/4*": [51, 67, 74, 99, 107, 121, 127, 131, 142, 144, 151, 168, 171, 178, 203, 205, 216, 226, 240, 244, 247, 257, 268, 270, 279, 281, 290, 313, 317, 347, 419, 426, 445, 450, 451, 456, 464, 469, 494, 494, 505, 526, 530, 562, 567, 577, 601, 608, 620, 637, 641, 648, 687, 706], "ζ = 1/2": [60, 60, 81, 81, 102, 102, 123, 123, 148, 148, 194, 194, 196, 196, 206, 206, 206, 206, 247, 247, 247, 247, 263, 263, 280, 280, 288, 288, 332, 332, 428, 428, 446, 446, 454, 454, 462, 462, 494, 494, 506, 506, 519, 519, 563, 563, 621, 621, 633, 633, 650, 650, 698, 698]}, "(0, 0, ζ)": {"ζ = 0": [0, 0, 0, 71, 71, 86, 112, 112, 130, 149, 149, 155, 189, 199, 199, 208, 220, 220, 248, 248, 251, 254, 267, 267, 274, 299, 299, 301, 332, 348, 424, 424, 444, 444, 452, 455, 479, 487, 489, 489, 501, 524, 524, 547, 561, 561, 596, 599, 617, 617, 637, 658, 698, 700], "ζ = 1/4*": [25, 25, 56, 65, 65, 97, 110, 110, 131, 144, 151, 151, 177, 198, 198, 199, 222, 222, 247, 247, 261, 262, 268, 268, 275, 294, 300, 300, 335, 346, 422, 422, 450, 450, 453, 459, 480, 484, 484, 487, 513, 524, 524, 545, 562, 562, 597, 599, 617, 617, 644, 659, 699, 701], "ζ = 1/2": [45, 45, 52, 52, 105, 105, 109, 109, 120, 120, 154, 154, 181, 181, 196, 196, 223, 223, 245, 245, 269, 269, 272, 272, 278, 278, 301, 301, 342, 342, 420, 420, 457, 457, 457, 457, 477, 477, 485, 485, 523, 523, 534, 534, 563, 563, 598, 598, 617, 617, 656, 656, 701, 701]}}, "density_of_states": {"bin_width_cm-1": 40, "percent_of_modes": [0, 4, 8, 9, 8, 7, 12, 4, 4, 0, 4, 11, 6, 4, 6, 6, 4, 4]}, "mean_frequency_cm-1": 350, "mean_frequency_by_element_cm-1": {"Bi": 138, "Co": 217, "Ir": 202, "O": 433}, "debye_temperature_of_the_mean_frequency_K": 672, "widest_gap_cm-1": 67, "branch_groups": [{"branches": 30, "range_cm-1": [0, 349], "kinetic_energy_percent": {"O": 43, "Bi": 19, "Co": 19, "Ir": 18}}, {"branches": 2, "range_cm-1": [416, 428], "kinetic_energy_percent": {"O": 95}}, {"branches": 20, "range_cm-1": [439, 659], "kinetic_energy_percent": {"O": 96}}, {"branches": 2, "range_cm-1": [686, 706], "kinetic_energy_percent": {"O": 99}}], "zero_point_energy_meV_per_atom": 65.2, "vibrational_free_energy_meV_per_atom": {"50 K": 65, "100 K": 63, "200 K": 54, "298 K": 38, "600 K": -50, "1000 K": -221}, "vibrational_entropy_J_per_K_mol_atoms": {"50 K": 1.3, "100 K": 4.9, "200 K": 12.8, "298 K": 19.7, "600 K": 34.8, "1000 K": 47.0}, "isochoric_heat_capacity_J_per_K_mol_atoms": {"50 K": 2.9, "100 K": 7.9, "200 K": 15.2, "298 K": 19.2, "600 K": 23.2, "1000 K": 24.3}, "isochoric_specific_heat_at_298_K_J_per_g_K": 0.311, "mean_on_site_force_constant_N_per_m": {"Bi": 322, "Co": 183, "Ir": 660, "O": 203}, "rms_displacement_along_one_axis_at_298_K_Å": {"Bi": 0.061, "Co": 0.067, "Ir": 0.052, "O": 0.082}, "rms_displacement_along_one_axis_at_0_K_Å": {"Bi": 0.027, "Co": 0.039, "Ir": 0.025, "O": 0.056}, "rms_displacement_by_axis_at_298_K_Å": {"Bi": {"c": 0.053, "perpendicular to c": 0.065}, "Co": {"c": 0.057, "perpendicular to c": 0.071}, "Ir": {"c": 0.048, "perpendicular to c": 0.054}, "O": {"c": 0.068, "perpendicular to c": 0.088}}}, "ground_state": {"method": "r²SCAN+U", "program": "dft", "energy_above_hull_meV_per_atom": 23, "magnetic_order": "antiferromagnetic"}, "notes_on_the_results": {"notes": ["With so small a gap the electrons are smeared by 0.15 eV, as a metal's are, which can put some of them across it.", "The band gap in r²SCAN+U is too small for Born charges, so the LO–TO splitting is left out near Γ, and the top of each band of modes may be too low. So may the highest frequency, and any gap between the bands may be too wide or not be real.", "The zone's boundary is listed only where a wave doubles the cell. The softest mode there has 53% of its kinetic energy on Bi, 28% on Ir and 11% on O, and moves the atoms mostly perpendicular to c. Bi moves furthest.", "The forces are those of its calculated antiferromagnetic order at 0 K.", "The remaining notes are on the crystal's structure and ground state.", "The ground state's band edges weren't searched for again with spin–orbit coupling, so its gap with that may be too wide.", "The crystal has moments on Ir, which has no U, and in our tests on such compounds so narrow a gap in r²SCAN+U was typically a seventh of HSE06's."]}, "run_times": {"this_property": ["r²SCAN+U single point, 74 runs (spin-polarised): from 49 s (36 atoms, 128 k-points) to 11 min (72 atoms, 64 k-points) on 16 vCPUs (AMD EPYC), summing to 7.6 h.", "phonopy, phonon spectrum and thermal properties from given force constants (18 atoms): 2 s on 4 vCPUs (Intel Xeon).", "phonopy, phonon density of states from given force constants (18 atoms): 2 s on 4 vCPUs (Intel Xeon).", "phonopy, phonon dispersion from given force constants (18 atoms): 2 s on 4 vCPUs (Intel Xeon).", "Together these used 122 vCPU-hours."]}}